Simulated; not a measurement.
{"formula": "CdCoP2O7", "space_group": "P1", "property": "band gap", "method": {"name": "HSE06, without phonons or spin–orbit coupling", "program": "dft", "known_error": "In our tests on 44 magnetic insulators of 3d metals, HSE06 missed the measured gap, mostly an edge of absorption, by 0.7 eV on average, and was usually too wide."}, "notes": ["Whether the gap is direct is judged in the zone of the magnetic cell, which is twice as large as the crystal's primitive cell and folds its bands.", "Excitations within a partly filled d shell can absorb light far below this gap.", "The remaining notes are on the crystal's structure and ground state.", "r²SCAN+U can choose the wrong magnetic order, or give one to a crystal that really has none.", "With a U, an order of the d orbitals can distort a crystal far more than it really does."], "values": {"band_gap_eV": 4.78, "gap_type": "indirect", "least_direct_gap_eV": 4.86, "sizes_of_the_largest_moments_within_atomic_spheres_μB": {"Co": 2.66}}, "structure": {"cell": {"a": 4.541, "b": 5.408, "c": 5.429, "alpha": 104.21, "beta": 96.91, "gamma": 97.08}, "sites": [["Cd", "1a", 0, 0, 0], ["Co", "1a", 0.994, 0.6149, 0.3856], ["P", "1a", 0.4075, 0.5109, 0.9202], ["P", "1a", 0.5837, 0.0827, 0.4943], ["O", "1a", 0.2095, 0.4094, 0.0946], ["O", "1a", 0.2422, 0.6493, 0.7494], ["O", "1a", 0.288, 0.9333, 0.3361], ["O", "1a", 0.4941, 0.249, 0.754], ["O", "1a", 0.7045, 0.6681, 0.0683], ["O", "1a", 0.7504, 0.2552, 0.3574], ["O", "1a", 0.7809, 0.9077, 0.5947]], "relaxed_in": "r²SCAN+U (U = 2.3 eV on Co)", "starting_structure": "a calculated one from the Open Quantum Materials Database"}, "ground_state": {"method": "r²SCAN+U", "program": "dft", "energy_above_hull_meV_per_atom": 1, "band_gap_eV": 3.81, "magnetic_order": "antiferromagnetic"}, "notes_on_the_results": {"notes": ["The remaining notes are on the crystal's structure and ground state.", "The crystal's structure is within 0.1 Å of space group C2.", "The crystal's relaxation began in space group C2 with 11 atoms in the primitive cell, and didn't keep that symmetry."]}, "run_times": {"this_property": ["HSE06 single point with band energies (22 atoms, 24 k-points, bands at 7 k-points, spin-polarised): 70 s on 16 vCPUs (AMD EPYC)."]}}